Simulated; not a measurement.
{"subject": "Diffusion of one N adatom on bare NiAl(110)", "series": ["Adatoms on bare NiAl(110), in which the adatom changes", "N adatoms on bare faces of compounds and semiconductors, in which the substrate changes"], "substrate": "The cell has Al₃₂Ni₃₂ and one adatom, in 11.43 × 9.90 Å at 125°, and is 21.6 Å high. The slab was cut from the bulk crystal, with 4 atomic layers. The lowest 2 are held at the bulk's places. Its lattice constants are r²SCAN+rVV10's. The clean slab was relaxed in each semilocal method, also from one random shake, which found nothing lower by over 0.02 eV.", "method": {"r²SCAN+rVV10": "Plane-wave PAW in the DFT code, with a cutoff of 510 eV (the middle of a smooth one), 3 × 3 k-points centred on Γ, Gaussian smearing of 0.15 eV extrapolated to zero, and a dipole correction. Sites and saddles were run without spin, unless a test of each found a lower magnetic state. Each site and saddle is converged to 0.03 eV/Å on DFT's own forces, and each saddle's DFT curvature along its path is negative or nearly zero, unless a doubt says otherwise. Forces had an SCF tolerance of 1e-6 eV an atom, which is looser than the default. Each energy had the default, and the program's search for lower electronic states.", "rev-vdW-DF2": "Converged in the same way in the same cell, with a cutoff of 510 eV. Its points began at r²SCAN+rVV10's, and it had no search of its own for other sites or paths.", "RPBE": "Converged in the same way in the same cell, with a cutoff of 510 eV. Its points began at r²SCAN+rVV10's, and it had no search of its own for other sites or paths.", "search": "The learned potential PET-OMat-S v1.0.0 and then PET-OMAD-S v1.0.0, corrected to this case's 10 r²SCAN+rVV10 points, proposed the structures. From 5 unlike places it found 2 sites and traced 2 paths between sites. Exchange with the surface's atoms isn't covered. Every energy here is DFT's, but which sites a saddle joins, and the stability of each point in other directions, rest on that corrected potential.", "left_out": "The energies have no zero-point or thermal part, and no spin–orbit coupling. The cell is neutral, and the surface has no defects but those named."}, "known_errors": ["Against 87 measured barriers on flat faces, mostly of metals, r²SCAN+rVV10's median error is 26% (0.08 eV), more often too high than too low, which misses our mark of 20%. Between cases that share an adatom or a substrate and differ by over 0.1 eV, it has the right order in 169 of 186 pairs, with a mean error of 47% of the mean difference. The measurements have errors too, and those of different laboratories sometimes differ severalfold. Only 9 of them aren't on metals (Ge(001), Si(001), TiO2(110), graphene), and there the median error is 31% (0.09 eV), or 26% in PBEsol.", "Against 26 measured adsorption energies of metal atoms, nearly all on metals, r²SCAN+rVV10's median error is 26% (0.53 eV; always guessing the measured median gives 15%), and it binds too strongly in 21. That misses our mark of 10%.", "A harder search from other starts, begun on another potential, was made for 19 random cases of this sort (4 slower ones, on the less symmetric faces above all, had not ended, and may do worse). It changed 1 of 18 barriers by over 0.03 eV (+0.12 eV), and 3 more had a value in only one of the searches. Rearranged structures are only met by chance, and it met one over 0.1 eV below the usual search's lowest in 4 of those cases. In one its lowest site was 0.1 eV (3%) lower.", "Thicker or wider slabs of this sort weren't tried with an adatom."], "meanings": "An adsorption energy is from the clean slab and the free atom, and is negative where the atom binds. A barrier for hopping is the highest saddle on the lowest route that was found from the adatom's lowest site to a copy of it, less that site's energy. A structure counts as rearranged, and not as a site, if an atom of the slab has left its place, or if the adatom lies over 2 Å below where it would touch the slab from above (by covalent radii).", "energies_eV": {"barrier for hopping, in the easiest direction": {"r²SCAN+rVV10": 1.502, "rev-vdW-DF2": 1.354, "RPBE": 1.247}, "adsorption energy": {"r²SCAN+rVV10": -5.338, "rev-vdW-DF2": -5.536, "RPBE": -4.883}}, "agreement_between_methods": ["The barrier for hopping spans 0.255 eV among these 3 methods, or 19% of their mean size.", "The adsorption energy spans 0.653 eV among these 3 methods, or 12% of their mean size.", "They agree on the sign of each energy that more than one of them gives."], "rates_per_second": {"about": "At 25, 100, 250 and 400 °C, for crossing one copy of that saddle from the site that its barrier counts from, by transition-state theory with no tunnelling or recrossing. Every method takes r²SCAN+rVV10's prefactors, which treat the adatom alone, on a held slab, as a quantum harmonic oscillator. The prefactors haven't been checked against measurements, and an error of 0.1 eV in a barrier changes a rate 49-fold at 25 °C and 5.6-fold at 400 °C.", "hopping, in the easiest direction": {"prefactor": "9.2e12, 9.0e12, 8.8e12, 8.7e12 (from vibrations of 8.3, 15.7 and 19.5 THz at the site, and 14.7 and 20.3 THz across the saddle)", "r²SCAN+rVV10": "3.8e-13, 4.6e-8, 3.0e-2, 4.9e1", "rev-vdW-DF2": "1.2e-10, 4.6e-6, 7.9e-1, 6.3e2", "RPBE": "7.7e-9, 1.3e-4, 8.5e0, 4.0e3", "fastest_over_slowest": "2.0e4, 2.8e3, 2.9e2, 81"}}, "routes_in_r²SCAN+rVV10": {"barrier for hopping, in the easiest direction": "Routes of this height span the whole plane. On the corrected potential one of them has 1 move, of 2.9 Å, and advances by (2.9, 0.0) Å."}, "sites_and_saddles_in_r²SCAN+rVV10": {"lowest site": {"nearest_neighbours_A": "2 Ni at 1.86, 2 Al at 1.94", "height_over_the_clean_slab's_outermost_atom_A": 0.26, "most_displaced_atom_of_the_slab": "Ni, by 0.40 Å", "adatom's_Bader_charge_e": -2.02, "adatom's_Hirshfeld_moment_muB": 0.0, "change_in_the_work_function_eV": -0.11, "atoms_around_the_adatom_A": "N 0.00 0.00 0.00; Ni 1.82 0.00 -0.36; Ni -1.82 0.00 -0.36; Al 0.00 -1.93 -0.24; Al 0.00 1.93 -0.24; Al 0.00 0.00 -2.26; Ni 1.43 2.01 -2.36; Ni -1.43 2.01 -2.36; Ni 1.43 -2.01 -2.36; Ni -1.43 -2.01 -2.36; Al 2.96 -2.09 -0.25; Al -2.96 -2.09 -0.25; Al 2.96 2.09 -0.25; Al -2.96 2.09 -0.25; Al 2.90 0.00 -2.40; Al -2.90 0.00 -2.40"}, "saddle of the hop": {"energy_over_the_lowest_site_eV": 1.502, "nearest_neighbours_A": "1 Ni at 1.76, 1 Al at 1.81", "height_over_the_clean_slab's_outermost_atom_A": 0.93, "most_displaced_atom_of_the_slab": "Ni, by 0.33 Å", "adatom's_Bader_charge_e": -1.58, "adatom's_Hirshfeld_moment_muB": 0.0, "change_in_the_work_function_eV": 0.1, "adatom's_rough_share_of_the_motion_along_the_path": 0.82, "atoms_around_the_adatom_A": "N 0.00 0.00 0.00; Ni 0.71 1.18 -1.09; Al -0.75 -1.40 -0.87; Ni -1.83 0.89 -0.98; Al 1.97 -1.01 -0.85; Al -0.68 0.92 -3.06; Al -0.73 3.13 -0.95; Ni 0.73 -1.13 -3.07; Ni 0.82 -3.20 -1.16; Al -3.53 -1.07 -0.95; Al 2.14 0.94 -3.03; Ni -2.07 -1.12 -3.03; Ni 3.55 0.93 -1.14; Al 2.18 3.02 -0.94; Ni -2.19 -3.17 -1.17"}}, "clean_surface": {"work_function_eV": {"r²SCAN+rVV10": 4.87, "rev-vdW-DF2": 4.87, "RPBE": 4.61}, "top_layer's_d_band_centre_from_the_Fermi_level_eV": {"r²SCAN+rVV10": {"Ni": -1.64}}}, "free_atom": {"moment_muB": {"r²SCAN+rVV10": 3.0, "rev-vdW-DF2": 3.0, "RPBE": 3.0}}, "run_times": ["r²SCAN+rVV10 relaxation of a clean slab (64 atoms): 407 s on 16 vCPUs (AMD EPYC).", "search for sites and paths on the learned potential PET-OMat-S v1.0.0 (65 atoms): 142 s on 8 vCPUs (AMD EPYC).", "r²SCAN+rVV10 single points that steer the search in the DFT code, 2 runs (65 atoms): 13 to 16 s each on one H100.", "search for sites and paths on the learned potential PET-OMAD-S v1.0.0, corrected to the DFT points so far, 3 runs (65 atoms): 206 to 315 s each on 8 vCPUs (AMD EPYC, Intel Xeon).", "r²SCAN+rVV10 points that settle a minimum, and its search for lower states, in the DFT code (65 atoms): 39 s on one H100.", "r²SCAN+rVV10 points that settle a saddle, and its search for lower states, in the DFT code (65 atoms): 40 s on one H100.", "r²SCAN+rVV10 single point of a clean slab, with the search for lower states, in the DFT code (64 atoms): 502 s on 16 vCPUs (AMD EPYC).", "r²SCAN+rVV10 states of a free atom in the DFT code (1 atoms): 41 s on 8 vCPUs (AMD EPYC).", "r²SCAN+rVV10 single points for the adatom's vibrations in the DFT code, 2 runs (65 atoms): 20 to 21 s each on one H100.", "rev-vdW-DF2 relaxation of a clean slab, 2 runs (64 atoms): 36 to 160 s each on 16 vCPUs (AMD EPYC).", "rev-vdW-DF2 single point of a clean slab, with the search for lower states, in the DFT code (64 atoms): 18 s on one H100.", "rev-vdW-DF2 states of a free atom in the DFT code (1 atoms): 34 s on 8 vCPUs (AMD EPYC).", "rev-vdW-DF2 points that settle a minimum, and its search for lower states, in the DFT code (65 atoms): 27 s on one H100.", "rev-vdW-DF2 points that settle a saddle, and its search for lower states, in the DFT code (65 atoms): 27 s on one H100.", "RPBE relaxation of a clean slab, 2 runs (64 atoms): 27 to 177 s each on 16 vCPUs (AMD EPYC).", "RPBE single point of a clean slab, with the search for lower states, in the DFT code (64 atoms): 25 s on one H100.", "RPBE states of a free atom in the DFT code (1 atoms): 16 s on 8 vCPUs (AMD EPYC).", "RPBE points that settle a minimum, and its search for lower states, in the DFT code (65 atoms): 35 s on one H100.", "RPBE points that settle a saddle, and its search for lower states, in the DFT code (65 atoms): 37 s on one H100."]}